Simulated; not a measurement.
{"material": "GaN/Al₀.₇₅Ga₀.₂₅N on Al₀.₆₂₅Ga₀.₃₇₅N(0001)", "family": "junctions of wurtzite nitrides and oxides", "design": {"substrate": "Al0.625Ga0.375N", "face": "0001", "first": "GaN", "second": "Al0.75Ga0.25N"}, "junction": "GaN/Al₀.₇₅Ga₀.₂₅N on Al₀.₆₂₅Ga₀.₃₇₅N(0001)", "substrate": "Al0.625Ga0.375N", "face": "0001", "method": "VASP. Each layer is strained to the substrate's lattice and relaxed in r²SCAN+rVV10. Its band edges are HSE06's, plus the shift that spin–orbit coupling gives the valence edge in r²SCAN. A superlattice of the two, relaxed in r²SCAN, lines them up. An alloy's conduction edge is the centre of its lowest unfolded valley.", "check_against_measurements": {"summary": "Against ten measured wurtzite junctions, all with GaN or ZnO as one side, changes in the barrier for holes were worse than predicting none. That comes from ScAlN on GaN, which missed a second-hand value (Jin et al., 2020, as quoted by Lonergan et al., 2026) by 0.79 eV. Our DFT code gives the same barrier within 0.01, and the cause is unchecked. Scandium was left out of these rules after that was seen. The other nine missed by 0.07 on average, where their measured barriers average only 0.11 and none is over 0.25, so they miss the bar too. Of four barriers for electrons, two came out at about half the measured value, and one at over twice it. Larger barriers are unchecked, and the gaps weren't scored.", "properties": {"barrier for electrons": {"bar": "missed, with only four measured junctions against the six needed, which were 0.18 eV off on barriers that average 0.33", "least_change_taken_as_resolved": "0.35 eV"}, "barrier for holes": {"bar": "missed, with an error in a change of 0.25 eV, or 0.09 without one junction with scandium, where predicting no change has 0.17 and the bar is half of that", "least_change_taken_as_resolved": "0.35 eV"}}, "failed": {"barrier for holes, counting one junction with scandium, which was then left out of the family": "an error in a change of 0.25 eV, against a bar of 0.09 and 0.17 for predicting no change"}}, "limits": "The atoms are at rest and the interfaces abrupt. Each layer is taken as coherent and uniform, whether or not it could be grown so. This method's gaps are mostly too small, by up to about 0.3 eV in cubic III–V compounds, 0.5 in cubic II–VI ones and 0.9 in ZnO, so it can close a narrow gap that is really open. On this polar face the layers' polarisation gives them fields. The barriers are the steps at the interfaces, without those. An alloy's small cell can split its top valence bands without any strain, which lifts its valence edge. The small cell also mixes the valleys, so the conduction edge can lie 0.3 eV above the cell's lowest level, and is then uncertain by about 0.1. The line-up is the mean over two cuts of the alloy's cell, of which the first is shown.", "definition": "A barrier is the step in energy that a carrier meets in passing from the first layer into the second, as the mean of the superlattice's two interfaces. For electrons it is the second layer's conduction edge less the first's, and for holes the first layer's valence edge less the second's.", "barriers_eV": {"HSE06": {"electrons": 0.926, "holes": 0.638}, "HSE06 with spin–orbit coupling": {"electrons": 0.926, "holes": 0.638}}, "alignment_as_calculated": "of type I, with both carriers in the first layer", "fields_along_0001_in_the_superlattices_layers_MV_per_cm": [-3.5, 3.8], "first_layer": {"material": "GaN", "cell": "four atoms", "unstrained_a_by_Vegards_law_A": 3.182, "mean_strain_in_plane_percent": -1.57, "strain_along_growth_axis_percent": 0.81, "mean_tensile_stress_in_plane_GPa": -7.4, "mean_bond_lengths_A": {"Ga–N": 1.932}, "band_gap_eV": {"HSE06": 3.295, "HSE06 with spin–orbit coupling": 3.293}, "HSE06_valleys_above_conduction_edge_eV": {"Γ": [0.0], "U": [2.05, 2.05, 2.05], "K": [2.79], "M": [3.28, 3.28, 3.28]}, "r2SCAN_splitting_of_top_two_valence_bands_eV": 0.005, "structure_before_relaxing": {"cell_A": [[3.132, 0.0, 0.0], [-1.566, 2.712, 0.0], [0.0, 0.0, 5.23]], "symbols": ["Ga", "N", "Ga", "N"], "positions_A": [[0.0, 1.808, 1.308], [0.0, 1.808, 3.269], [1.566, 0.904, 3.923], [1.566, 0.904, 0.654]]}, "structure_after_relaxing": {"cell_A": [[3.132, 0.0, 0.0], [-1.566, 2.712, 0.0], [0.0, 0.0, 5.223]], "symbols": ["Ga", "N", "Ga", "N"], "positions_A": [[0.0, 1.808, 1.313], [-0.0, 1.808, 3.258], [1.566, 0.904, 3.924], [1.566, 0.904, 0.646]]}}, "second_layer": {"material": "Al0.75Ga0.25N", "cell": "one special quasirandom structure of 32 atoms", "unstrained_a_by_Vegards_law_A": 3.122, "mean_strain_in_plane_percent": 0.32, "strain_along_growth_axis_percent": -0.03, "mean_tensile_stress_in_plane_GPa": 1.8, "mean_bond_lengths_A": {"Al–N": 1.894, "Ga–N": 1.945}, "band_gap_eV": {"HSE06": 4.858, "HSE06 with spin–orbit coupling": 4.858}, "HSE06_valleys_above_conduction_edge_eV": {"Γ": [0.0], "U": [1.15, 1.16, 1.15], "K": [1.46], "M": [1.92, 1.94, 1.92]}, "r2SCAN_splitting_of_top_two_valence_bands_by_strain_and_the_cells_low_symmetry_eV": 0.127, "structure_before_relaxing": {"cell_A": [[6.264, 0.0, 0.0], [-3.132, 5.425, 0.0], [0.0, 0.0, 10.027]], "symbols": ["Al", "N", "Al", "N", "Al", "N", "Ga", "N", "Al", "N", "Ga", "N", "Al", "N", "Al", "N", "Al", "N", "Al", "N", "Al", "N", "Ga", "N", "Al", "N", "Al", "N", "Ga", "N", "Al", "N"], "positions_A": [[0.0, 1.808, 1.253], [0.0, 1.808, 3.133], [1.566, 0.904, 3.76], [1.566, 0.904, 0.627], [0.0, 1.808, 6.267], [0.0, 1.808, 8.147], [1.566, 0.904, 8.773], [1.566, 0.904, 5.64], [-1.566, 4.521, 1.253], [-1.566, 4.521, 3.133], [0.0, 3.617, 3.76], [0.0, 3.617, 0.627], [-1.566, 4.521, 6.267], [-1.566, 4.521, 8.147], [0.0, 3.617, 8.773], [0.0, 3.617, 5.64], [3.132, 1.808, 1.253], [3.132, 1.808, 3.133], [4.698, 0.904, 3.76], [4.698, 0.904, 0.627], [3.132, 1.808, 6.267], [3.132, 1.808, 8.147], [4.698, 0.904, 8.773], [4.698, 0.904, 5.64], [1.566, 4.521, 1.253], [1.566, 4.521, 3.133], [3.132, 3.617, 3.76], [3.132, 3.617, 0.627], [1.566, 4.521, 6.267], [1.566, 4.521, 8.147], [3.132, 3.617, 8.773], [3.132, 3.617, 5.64]]}, "structure_after_relaxing": {"cell_A": [[6.264, 0.0, 0.0], [-3.132, 5.425, 0.0], [0.0, 0.0, 10.043]], "symbols": ["Al", "N", "Al", "N", "Al", "N", "Ga", "N", "Al", "N", "Ga", "N", "Al", "N", "Al", "N", "Al", "N", "Al", "N", "Al", "N", "Ga", "N", "Al", "N", "Al", "N", "Ga", "N", "Al", "N"], "positions_A": [[0.001, 1.811, 1.252], [0.003, 1.769, 3.141], [1.566, 0.902, 3.749], [1.569, 0.906, 0.692], [0.001, 1.803, 6.249], [-0.001, 1.846, 8.142], [1.568, 0.907, 8.777], [1.566, 0.9, 5.659], [-1.569, 4.517, 1.24], [-1.602, 4.541, 3.131], [-0.003, 3.617, 3.745], [-0.003, 3.614, 0.648], [-1.571, 4.521, 6.261], [-1.569, 4.482, 8.164], [-0.006, 3.615, 8.782], [-0.033, 3.6, 5.691], [3.13, 1.813, 1.263], [3.129, 1.809, 3.163], [4.698, 0.904, 3.737], [4.695, 0.909, 0.703], [3.132, 1.81, 6.235], [3.132, 1.85, 8.13], [4.695, 0.915, 8.79], [4.699, 0.94, 5.637], [1.568, 4.515, 1.236], [1.601, 4.537, 3.135], [3.134, 3.616, 3.741], [3.135, 3.61, 0.644], [1.574, 4.521, 6.267], [1.568, 4.484, 8.223], [3.137, 3.613, 8.785], [3.168, 3.6, 5.633]]}}, "superlattice_before_relaxing": {"cell_A": [[6.264, 0.0, 0.0], [-3.132, 5.425, 0.0], [0.0, 0.0, 30.734]], "symbols": ["Ga", "N", "Ga", "N", "Ga", "N", "Ga", "N", "Ga", "N", "Ga", "N", "Ga", "N", "Ga", "N", "Ga", "N", "Ga", "N", "Ga", "N", "Ga", "N", "Ga", "N", "Ga", "N", "Ga", "N", "Ga", "N", "Ga", "N", "Ga", "N", "Ga", "N", "Ga", "N", "Ga", "N", "Ga", "N", "Ga", "N", "Ga", "N", "Al", "N", "Al", "N", "Al", "N", "Ga", "N", "Al", "N", "Ga", "N", "Al", "N", "Al", "N", "Al", "N", "Al", "N", "Al", "N", "Ga", "N", "Al", "N", "Al", "N", "Ga", "N", "Al", "N", "Al", "N", "Al", "N", "Al", "N", "Ga", "N", "Al", "N", "Al", "N", "Al", "N", "Al", "N"], "positions_A": [[0.0, 1.808, 1.313], [-0.0, 1.808, 3.258], [1.566, 0.904, 3.924], [1.566, 0.904, 0.646], [0.0, 1.808, 6.536], [-0.0, 1.808, 8.481], [1.566, 0.904, 9.147], [1.566, 0.904, 5.869], [0.0, 1.808, 11.759], [-0.0, 1.808, 13.704], [1.566, 0.904, 14.371], [1.566, 0.904, 11.092], [-1.566, 4.521, 1.313], [-1.566, 4.521, 3.258], [-0.0, 3.617, 3.924], [0.0, 3.617, 0.646], [-1.566, 4.521, 6.536], [-1.566, 4.521, 8.481], [-0.0, 3.617, 9.147], [0.0, 3.617, 5.869], [-1.566, 4.521, 11.759], [-1.566, 4.521, 13.704], [-0.0, 3.617, 14.371], [0.0, 3.617, 11.092], [3.132, 1.808, 1.313], [3.132, 1.808, 3.258], [4.698, 0.904, 3.924], [4.698, 0.904, 0.646], [3.132, 1.808, 6.536], [3.132, 1.808, 8.481], [4.698, 0.904, 9.147], [4.698, 0.904, 5.869], [3.132, 1.808, 11.759], [3.132, 1.808, 13.704], [4.698, 0.904, 14.371], [4.698, 0.904, 11.092], [1.566, 4.521, 1.313], [1.566, 4.521, 3.258], [3.132, 3.617, 3.924], [3.132, 3.617, 0.646], [1.566, 4.521, 6.536], [1.566, 4.521, 8.481], [3.132, 3.617, 9.147], [3.132, 3.617, 5.869], [1.566, 4.521, 11.759], [1.566, 4.521, 13.704], [3.132, 3.617, 14.371], [3.132, 3.617, 11.092], [0.001, 1.811, 16.921], [0.003, 1.769, 18.811], [1.566, 0.902, 19.419], [1.569, 0.906, 16.361], [0.001, 1.803, 21.919], [-0.001, 1.846, 23.811], [1.568, 0.907, 24.446], [1.566, 0.9, 21.329], [-1.569, 4.517, 16.909], [-1.602, 4.541, 18.801], [-0.003, 3.617, 19.415], [-0.003, 3.614, 16.317], [-1.571, 4.521, 21.931], [-1.569, 4.482, 23.834], [-0.006, 3.615, 24.452], [-0.033, 3.6, 21.36], [3.13, 1.813, 16.932], [3.129, 1.809, 18.832], [4.698, 0.904, 19.407], [4.695, 0.909, 16.372], [3.132, 1.81, 21.904], [3.132, 1.85, 23.8], [4.695, 0.915, 24.46], [4.699, 0.94, 21.307], [1.568, 4.515, 16.906], [1.601, 4.537, 18.804], [3.134, 3.616, 19.41], [3.135, 3.61, 16.313], [1.574, 4.521, 21.936], [1.568, 4.484, 23.892], [3.137, 3.613, 24.455], [3.168, 3.6, 21.303], [0.001, 1.811, 26.964], [0.003, 1.769, 28.854], [1.566, 0.902, 29.462], [1.569, 0.906, 26.404], [-1.569, 4.517, 26.952], [-1.602, 4.541, 28.844], [-0.003, 3.617, 29.458], [-0.003, 3.614, 26.36], [3.13, 1.813, 26.975], [3.129, 1.809, 28.875], [4.698, 0.904, 29.45], [4.695, 0.909, 26.415], [1.568, 4.515, 26.949], [1.601, 4.537, 28.847], [3.134, 3.616, 29.453], [3.135, 3.61, 26.356]]}, "superlattice_after_relaxing": {"cell_A": [[6.264, 0.0, 0.0], [-3.132, 5.425, 0.0], [0.0, 0.0, 30.734]], "symbols": ["Ga", "N", "Ga", "N", "Ga", "N", "Ga", "N", "Ga", "N", "Ga", "N", "Ga", "N", "Ga", "N", "Ga", "N", "Ga", "N", "Ga", "N", "Ga", "N", "Ga", "N", "Ga", "N", "Ga", "N", "Ga", "N", "Ga", "N", "Ga", "N", "Ga", "N", "Ga", "N", "Ga", "N", "Ga", "N", "Ga", "N", "Ga", "N", "Al", "N", "Al", "N", "Al", "N", "Ga", "N", "Al", "N", "Ga", "N", "Al", "N", "Al", "N", "Al", "N", "Al", "N", "Al", "N", "Ga", "N", "Al", "N", "Al", "N", "Ga", "N", "Al", "N", "Al", "N", "Al", "N", "Al", "N", "Ga", "N", "Al", "N", "Al", "N", "Al", "N", "Al", "N"], "positions_A": [[-0.0, 1.798, 1.307], [-0.001, 1.803, 3.26], [1.567, 0.904, 3.917], [1.565, 0.903, 0.622], [-0.001, 1.808, 6.525], [-0.001, 1.807, 8.48], [1.565, 0.902, 9.139], [1.566, 0.904, 5.87], [-0.001, 1.807, 11.753], [-0.001, 1.808, 13.709], [1.567, 0.904, 14.368], [1.565, 0.902, 11.094], [-1.574, 4.525, 1.31], [-1.57, 4.522, 3.262], [-0.0, 3.615, 3.908], [-0.0, 3.617, 0.688], [-1.566, 4.519, 6.525], [-1.566, 4.519, 8.48], [-0.001, 3.615, 9.138], [-0.001, 3.615, 5.865], [-1.567, 4.519, 11.753], [-1.566, 4.519, 13.709], [-0.0, 3.616, 14.374], [-0.001, 3.615, 11.094], [3.132, 1.807, 1.292], [3.132, 1.807, 3.25], [4.696, 0.904, 3.917], [4.698, 0.902, 0.62], [3.131, 1.807, 6.529], [3.131, 1.807, 8.483], [4.698, 0.902, 9.138], [4.696, 0.904, 5.871], [3.131, 1.807, 11.75], [3.132, 1.807, 13.705], [4.696, 0.904, 14.37], [4.698, 0.902, 11.094], [1.574, 4.526, 1.31], [1.569, 4.522, 3.262], [3.132, 3.613, 3.917], [3.132, 3.618, 0.625], [1.565, 4.519, 6.525], [1.565, 4.519, 8.48], [3.131, 3.615, 9.138], [3.131, 3.614, 5.871], [1.565, 4.519, 11.753], [1.565, 4.52, 13.709], [3.131, 3.614, 14.37], [3.131, 3.616, 11.094], [0.001, 1.804, 16.913], [0.002, 1.766, 18.801], [1.566, 0.903, 19.423], [1.568, 0.905, 16.329], [0.002, 1.805, 21.927], [0.001, 1.848, 23.814], [1.569, 0.908, 24.458], [1.566, 0.902, 21.327], [-1.569, 4.524, 16.912], [-1.601, 4.545, 18.796], [-0.003, 3.617, 19.419], [0.0, 3.616, 16.341], [-1.571, 4.523, 21.937], [-1.568, 4.484, 23.834], [-0.006, 3.616, 24.461], [-0.033, 3.6, 21.359], [3.131, 1.807, 16.922], [3.13, 1.807, 18.82], [4.698, 0.907, 19.414], [4.696, 0.905, 16.333], [3.133, 1.812, 21.912], [3.132, 1.852, 23.801], [4.696, 0.916, 24.47], [4.7, 0.943, 21.307], [1.569, 4.522, 16.916], [1.601, 4.541, 18.805], [3.136, 3.616, 19.409], [3.131, 3.614, 16.333], [1.575, 4.522, 21.943], [1.569, 4.485, 23.893], [3.139, 3.614, 24.463], [3.169, 3.6, 21.298], [0.001, 1.814, 26.978], [0.001, 1.773, 28.861], [1.566, 0.904, 29.465], [1.569, 0.908, 26.412], [-1.568, 4.517, 26.967], [-1.6, 4.539, 28.854], [0.001, 3.619, 29.482], [-0.003, 3.616, 26.363], [3.132, 1.816, 26.989], [3.132, 1.812, 28.881], [4.698, 0.904, 29.462], [4.696, 0.911, 26.419], [1.569, 4.516, 26.961], [1.601, 4.538, 28.85], [3.132, 3.617, 29.469], [3.136, 3.612, 26.359]]}, "run_times": ["r²SCAN+rVV10 relaxation of a strained layer in VASP, 2 runs (4 to 32 atoms): 101 to 957 s each on 16 vCPUs (AMD EPYC, Intel Xeon).", "r²SCAN and HSE06 levels of a strained layer in VASP, 2 runs (4 to 32 atoms): 467 to 834 s each on 16 vCPUs (AMD EPYC, Intel Xeon).", "r²SCAN levels of a strained layer, without and with spin–orbit coupling, in VASP, 2 runs (4 to 32 atoms): 54 to 598 s each on 16 vCPUs (AMD EPYC, Intel Xeon).", "r²SCAN relaxation of the superlattice in VASP, 2 runs (96 atoms): 772 to 1,199 s each on 60 vCPUs (AMD EPYC, Intel Xeon)."]}